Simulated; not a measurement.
{"formula": "Bi2CdS4", "space_group": "C2/m", "property": "relaxed structure and formation energy", "method": {"name": "r²SCAN+rVV10", "program": "dft", "known_error": "On compounds with a large volume per atom in our tests, it missed measured formation enthalpies by 0.06 eV per atom and volumes by 1.7% on average. Its competing phases and elements may have used any of our builds. Put on one zero, their energies agreed within 0.13 meV per atom in nine of ten, but about one magnetic run in fifty ended in another state."}, "notes": ["A learned potential took the relaxation's first steps, and DFT finished it. No distortion of lower symmetry was looked for, except any that an order of spins or orbitals brings, so the crystal may be unstable against one.", "The values with spin–orbit coupling rest on a further run, with no atom moved. All the others leave it out. In our tests on four compounds of Pb, formation energies lay 0.12 eV per atom below measured enthalpies on average without the coupling, and 0.03 below with it.", "The hull is built from a list of measured and predicted phases of these elements, in the same method. Most of those were relaxed by a learned potential and then loosely by DFT, which in a few left the potential's cell as it was.", "Without spin–orbit coupling, which lowers free atoms of Tl, Pb, Bi and Po, the cohesive energy is too high.", "A label such as Bi1 counts that element's sites, in the structure's order.", "Our list of phases has no other structure of this formula, so none was compared.", "Without spin–orbit coupling, the gap in r²SCAN+rVV10 of a compound of Pb, Bi or Po can be far wider than the real one, as it is in PbTe and Bi₂Te₃.", "With spin–orbit coupling a gap in r²SCAN+rVV10 is usually too narrow, so it needn't be nearer the real one than the gap without."], "values": {"formation_energy_eV_per_atom": -0.55, "energy_above_hull_meV_per_atom": 0, "cohesive_energy_eV_per_atom": 3.23, "band_gap_eV": 1.62, "gap_is_direct": false, "least_direct_gap_eV": 1.78, "density_g_per_cm3": 6.41, "volume_Å3_per_atom": 24.38, "magnetic_order": "none", "formation_energy_with_spin_orbit_eV_per_atom": -0.458, "band_gap_with_spin_orbit_eV": 1.17, "least_direct_gap_with_spin_orbit_eV": 1.35, "dimensions_of_bonding": 3, "is_polar": false, "nearest_neighbours_Å": {"Cd–S": 2.56, "Bi–S": 2.63}, "neighbours": {"Bi1": "6 S at 2.71 to 2.94 Å [BiS₆ octahedron, angles 85 to 96°]", "Bi2": "7 S (5 at 2.63 to 2.95 and 2 at 3.39 Å)", "Cd1 and Cd2": "6 S at 2.56 to 2.79 Å [CdS₆ octahedron, angles 84 to 96°]", "S1": "1 Cd at 2.56 Å and 3 Bi (2 at 2.73 and 1 at 2.94 Å)", "S2": "1 Cd at 2.65 Å and 4 Bi (2 at 2.73 and 2 at 3.39 Å)", "S3": "3 Bi (1 at 2.63 and 2 at 2.95 Å) and 2 Cd at 2.79 Å", "S4": "3 Bi (1 at 2.71 and 2 at 2.93 Å) and 2 Cd at 2.76 Å"}, "shortest_distances_of_other_pairs_Å": {"Bi–Cd": 3.88, "Bi–Bi": 3.98, "Cd–Cd": 3.98}, "lowest_mixture_of_other_formulas": [{"formula": "Bi2S3", "space_group": "Pnma", "share_of_atoms": 0.714, "formation_energy_eV_per_atom": -0.454, "structure_is_from": "the Materials Project"}, {"formula": "CdS", "space_group": "P6_3mc", "share_of_atoms": 0.286, "formation_energy_eV_per_atom": -0.786, "structure_is_from": "the Materials Project"}], "energy_above_that_mixture_meV_per_atom": -2}, "structure": {"cell": {"a": 13.032, "b": 3.976, "c": 14.695, "beta": 116.31}, "sites": [["Bi", "4i", 0.2157, 0, 0.3683], ["Bi", "4i", 0.3485, 0, 0.1414], ["Cd", "2a", 0, 0, 0], ["Cd", "2c", 0, 0, 0.5], ["S", "4i", 0.0054, 0, 0.1762], ["S", "4i", 0.1761, 0, 0.6828], ["S", "4i", 0.3348, 0, 0.9573], ["S", "4i", 0.3933, 0, 0.5565]], "relaxed_in": "r²SCAN+rVV10", "before_relaxation": {"source": "a calculated one from the Open Quantum Materials Database", "space_group": "C2/m", "cell": {"a": 13.383, "b": 4.022, "c": 14.665, "beta": 116.51}, "sites": [["Bi", "4i", 0.2178, 0, 0.3686], ["Bi", "4i", 0.3482, 0, 0.1395], ["Cd", "2a", 0, 0, 0], ["Cd", "2c", 0, 0, 0.5], ["S", "4i", 0.0026, 0, 0.1753], ["S", "4i", 0.1722, 0, 0.6798], ["S", "4i", 0.332, 0, 0.9537], ["S", "4i", 0.389, 0, 0.5576]]}}, "notes_on_the_results": {"notes": ["Through its 6 S, Bi1 shares edges with 5 Bi and 3 Cd, and corners with 4 Bi (Bi–S–Bi 119 to 151°) and 3 Cd. Through its 7 S, Bi2 shares faces with 2 Bi, edges with 3 Bi and 3 Cd, and corners with 4 Bi and 4 Cd. Through its 6 S, Cd1 shares edges with 6 Bi and 2 Cd, and corners with 6 Bi. Through its 6 S, Cd2 shares edges with 6 Bi and 2 Cd, and corners with 8 Bi.", "The formation energy is relative to rhombohedral Bi, hcp Cd and orthorhombic S₈.", "The relaxed crystal is itself among the listed phases, one built by analogy with a form of Bi₂HgS₄.", "No moments survive from a start with parallel spins.", "The band gap is indirect, from a point near k = (0.01, 0.19, 0.01) to a point near k = (0.67, 0, 0). The least direct gap lies at a point near k = (0.67, 0, 0). Here k is in the reciprocal axes of the conventional cell."]}, "run_times": {"relaxation_and_ground_state": ["The learned potential PET-MAD, first guess at the structure, which DFT may not use (14 atoms): 14 s on 4 vCPUs (AMD EPYC).", "r²SCAN+rVV10 single point, 2 runs (14 atoms): 7 s (144 k-points) and 14 s (36 k-points, spin-polarised) on 16 vCPUs.", "r²SCAN+rVV10 single point (14 atoms, 25 k-points): 5 s on 4 vCPUs (AMD EPYC).", "r²SCAN+rVV10 relaxation (14 atoms, 36 k-points, 8 steps): 15 s on 16 vCPUs (Intel Xeon).", "r²SCAN+rVV10 single point with band energies, 3 runs (14 atoms, 36 k-points): from 9 s (bands at 30 k-points) to 14 s (bands at 100 k-points) on 16 vCPUs, summing to 33 s.", "r²SCAN+rVV10+SOC single point with band energies, 2 runs (14 atoms, 25 k-points): 7 s (with a search for the band edges over many further k-points) and 9 s (bands at 13 k-points) on 16 vCPUs (AMD EPYC).", "Together these used 24 vCPU-minutes."]}}